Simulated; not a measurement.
{"formula": "BaIrPd2In4", "space_group": "R-3m", "property": "Mössbauer parameters", "of": {"nucleus": "193Ir"}, "method": {"name": "r²SCAN", "program": "dft", "known_error": "These runs use's own PAW data, which differ from the ground state's."}, "notes": ["Spin–orbit coupling is left out, which can move the gradients at and beside Ir and In. In our tests it moved some heavy elements' by next to nothing, and Bi's in Bi₂Se₃ by over half."], "structure": {"cell": {"a": 4.549, "c": 31.205}, "sites": [["Ba", "3a", 0, 0, 0], ["Ir", "3b", 0, 0, 0.5], ["Pd", "6c", 0, 0, 0.2264], ["In", "6c", 0, 0, 0.1359], ["In", "6c", 0, 0, 0.4095]], "relaxed_in": "r²SCAN", "starting_structure": "a calculated one from the Alexandria database"}, "values": {"sites": {"Ir": {"isomer_shift_mm_per_s": -1.1, "quadrupole_splitting_mm_per_s": -0.31, "Vzz_1e21_V_per_m2": -2.02, "asymmetry": 0, "Vzz_axis": "along c (towards a neighbouring In)"}}}, "ground_state": {"method": "r²SCAN", "program": "dft", "energy_above_hull_meV_per_atom": 54, "magnetic_order": "none"}, "notes_on_the_results": {"notes": ["The parameters are for atoms at rest. Velocities are for the γ ray of 73 keV. The splitting has the sign of eQVzz, for the ground level's tabulated quadrupole moment Q of +751 mb (Stone, IAEA, INDC(NDS)-0833, 2021).", "At Ir, a coarser mesh of k-points changes the quadrupole splitting by 0.03 mm/s.", "By Löwdin's projections in the DFT code, Ir's d orbitals hold 8.28 electrons, and dxy + dx²−y² − (dxz + dyz)/2 − dz² is +0.06, with z along the axis of Vzz. These counts move charge from anions to cations, so they compare only between sites with like neighbours, and to about 0.03 electron. A positive imbalance makes Vzz more positive, but uneven p orbitals, which aren't counted, often outweigh it.", "The isomer shift is against Ir metal, from the density at the nucleus by a straight line that is fitted to the measured shifts of 7 sites. So few sites make the known error itself unsure, and five of them are complex ions, which we calculated in salts of our own choice."]}, "run_times": {"this_property": ["r²SCAN single point with electric field gradients (8 atoms, 2,700 k-points): 2.8 min on 4 vCPUs (Intel Xeon).", "r²SCAN single point with electric field gradients on a coarser k-mesh as a check (8 atoms, 1,058 k-points): 31 s on 4 vCPUs (Intel Xeon).", "r²SCAN single point (8 atoms, 578 k-points): 34 s on 4 vCPUs (AMD EPYC).", "Together these used 15 vCPU-minutes."]}}